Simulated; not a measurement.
{"formula": "Ba2Zn4AlSn3", "space_group": "P-4m2", "property": "relaxed structure and formation energy", "method": {"name": "r²SCAN", "program": "dft", "known_error": "On alloys and other crystals with few anions or none in our tests, it missed measured formation enthalpies by 0.05 eV per atom and volumes by 1.5% on average. Its competing phases and elements may have used any of our builds. Put on one zero, their energies agreed within 0.13 meV per atom in nine of ten, but about one magnetic run in fifty ended in another state."}, "notes": ["A learned potential took the relaxation's first steps, and DFT finished it. No distortion of lower symmetry was looked for, except any that an order of spins or orbitals brings, so the crystal may be unstable against one.", "The values with spin–orbit coupling rest on a further run, with no atom moved. All the others leave it out.", "The hull is built from a list of measured and predicted phases of these elements, in the same method. Most of those were relaxed by a learned potential and then loosely by DFT, which in a few left the potential's cell as it was.", "The states at the Fermi level are averaged over about 0.1 eV.", "A label such as Zn1 counts that element's sites, in the structure's order.", "The formation energy is relative to bcc Ba, hcp Zn, fcc Al and grey Sn.", "Our list of phases has no other structure of this formula, so none was compared.", "r²SCAN puts grey tin, the reference for Sn, about 0.1 eV per atom too far below white tin, the metal (against the real difference in Mehl et al., arXiv:2010.07168). So a metal's formation energy can be about 0.1 eV too high for each Sn atom, as our fit to measured intermetallics also finds, with a wide scatter. That changes its energy above the hull only where elemental Sn is a competing phase."], "structure": {"cell": {"a": 4.647, "c": 11.413}, "sites": [["Ba", "2g", 0, 0.5, 0.2454], ["Zn", "1a", 0, 0, 0], ["Zn", "1b", 0.5, 0.5, 0], ["Zn", "2g", 0, 0.5, 0.6309], ["Al", "1c", 0.5, 0.5, 0.5], ["Sn", "1d", 0, 0, 0.5], ["Sn", "2g", 0, 0.5, 0.8694]], "relaxed_in": "r²SCAN", "before_relaxation": {"source": "a calculated one from the Alexandria database", "space_group": "P-4m2", "cell": {"a": 4.709, "c": 11.406}, "sites": [["Ba", "2g", 0, 0.5, 0.2446], ["Zn", "1a", 0, 0, 0], ["Zn", "1b", 0.5, 0.5, 0], ["Zn", "2g", 0, 0.5, 0.6296], ["Al", "1c", 0.5, 0.5, 0.5], ["Sn", "1d", 0, 0, 0.5], ["Sn", "2g", 0, 0.5, 0.8696]]}}, "values": {"formation_energy_eV_per_atom": -0.426, "energy_above_hull_meV_per_atom": 13, "cohesive_energy_eV_per_atom": 2.76, "band_gap_eV": 0.0, "states_at_fermi_level_per_eV_per_atom": 0.27, "unenhanced_sommerfeld_coefficient_mJ_per_K2_per_mol_of_atoms": 0.63, "density_g_per_cm3": 6.19, "volume_Å3_per_atom": 24.65, "magnetic_order": "none", "formation_energy_with_spin_orbit_eV_per_atom": -0.427, "band_gap_with_spin_orbit_eV": 0.0, "states_at_fermi_level_with_spin_orbit_per_eV_per_atom": 0.26, "dimensions_of_bonding": 3, "is_polar": false, "nearest_neighbours_Å": {"Zn–Sn": 2.72, "Zn–Al": 2.76, "Ba–Sn": 3.54}, "neighbours": {"Ba": "6 Sn (4 at 3.54 and 2 at 3.72 Å), 8 Zn (4 at 3.58 and 4 at 3.64 Å) and 2 Al at 3.72 Å [1 more Sn at 4.29 Å]", "Zn1 and Zn2": "4 Sn at 2.76 Å, 4 Zn at 3.29 Å and 4 Ba at 3.64 Å", "Zn3": "3 Sn (1 at 2.72 and 2 at 2.76 Å), 2 Al at 2.76 Å and 4 Ba at 3.58 Å", "Al": "4 Zn at 2.76 Å, 4 Sn at 3.29 Å and 4 Ba at 3.72 Å [distorted cuboctahedron]", "Sn1": "4 Zn at 2.76 Å, 4 Al at 3.29 Å and 4 Ba at 3.72 Å [distorted cuboctahedron]", "Sn2": "5 Zn (1 at 2.72 and 4 at 2.76 Å) and 4 Ba at 3.54 Å"}, "lowest_mixture_of_other_formulas": [{"formula": "BaZn2Sn2", "space_group": "P4/nmm", "share_of_atoms": 0.383, "formation_energy_eV_per_atom": -0.467, "structure_is_from": "the Materials Project"}, {"formula": "Ba3Zn2Sn4", "space_group": "C2/m", "share_of_atoms": 0.33, "formation_energy_eV_per_atom": -0.663, "structure_is_from": "OQMD"}, {"formula": "BaZn13", "space_group": "Fm-3c", "share_of_atoms": 0.187, "formation_energy_eV_per_atom": -0.216, "structure_is_from": "the Materials Project"}, {"formula": "Al", "share_of_atoms": 0.1}], "energy_above_that_mixture_meV_per_atom": 13}, "notes_on_the_results": {"notes": ["No lower state came from starting with parallel spins."]}, "run_times": {"relaxation_and_ground_state": ["The learned potential PET-MAD, first guess at the structure, which DFT may not use (10 atoms): 11 s on 4 vCPUs (AMD EPYC).", "r²SCAN single point, 5 runs (10 atoms): from 12 s (128 k-points, light settings) to 25 s (384 k-points) on 4 vCPUs (AMD EPYC), summing to 93 s.", "r²SCAN relaxation (10 atoms, 192 k-points, 5 steps): 16 s on 16 vCPUs (AMD EPYC).", "r²SCAN single point with band energies (10 atoms, 196 k-points, bands at 101 k-points): 9 s on 16 vCPUs (AMD EPYC).", "r²SCAN single point with density of states (10 atoms, 147 k-points, 1,176-point k-mesh for the density of states): 12 s on 16 vCPUs (AMD EPYC).", "r²SCAN+SOC single point with density of states (10 atoms, 147 k-points, 1,176-point k-mesh for the density of states): 44 s on 16 vCPUs (AMD EPYC).", "Together these used 29 vCPU-minutes."]}}